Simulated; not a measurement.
{"formula": "Sc3GeN", "space_group": "P4/mbm", "property": "electric field gradients and quadrupole couplings", "method": {"name": "r²SCAN", "program": "dft", "known_error": "In our tests on 74 crystals, none a known magnet or with a U, 83 quadrupole couplings lay typically 10% from the measured ones, but small ones can be far off, and in four salts with nearly degenerate d orbitals Fe's Mössbauer splittings were mostly 1.6 to 3 times too large."}, "notes": ["The gradients are for atoms at rest. Vzz is the tensor's principal value of largest size. A coupling is the size of eQVzz/h, for the isotope's tabulated quadrupole moment Q (Stone, IAEA, INDC(NDS)-0833, 2021). A site's number counts its element's sites in the structure's order.", "The gradients are those of the magnetic state, whose order, uneven filling of the orbitals or slight distortion can give a site a gradient or an asymmetry that the structure's symmetry forbids. Where it makes a site's atoms differ, the largest is given. An NQR line leaves out the hyperfine field of that order, which would split it."], "caution": "Some of these results are doubtful; see the notes after them.", "values": {"sites": {"Sc1": {"Vzz_1e21_V_per_m2": -8.0, "asymmetry": 0.0, "Vzz_axis": "along c (towards a neighbouring N)", "isotope": "45Sc", "quadrupole_coupling_size_MHz": 42.6, "highest_NQR_line_MHz": 9.12}, "Sc2": {"Vzz_1e21_V_per_m2": -7.56, "asymmetry": 0.25, "Vzz_axis": "at right angles to c (towards a neighbouring N)", "isotope": "45Sc", "quadrupole_coupling_size_MHz": 40.2, "highest_NQR_line_MHz": 8.56}, "Ge": {"Vzz_1e21_V_per_m2": 7.26, "asymmetry": 0.23, "isotope": "73Ge", "quadrupole_coupling_size_MHz": 34.4, "highest_NQR_line_MHz": 5.71}, "N": {"Vzz_1e21_V_per_m2": 0.67, "asymmetry": 0.0, "isotope": "14N", "quadrupole_coupling_size_MHz": 0.33, "highest_NQR_line_MHz": 0.248}}}, "structure": {"cell": {"a": 6.095, "c": 4.446}, "sites": [["Sc", "2a", 0, 0, 0], ["Sc", "4h", 0.2026, 0.7026, 0.5], ["Ge", "2d", 0, 0.5, 0], ["N", "2b", 0, 0, 0.5]], "relaxed_in": "r²SCAN", "starting_structure": "a calculated one, made by putting other elements into a structure from the Materials Project or the Crystallography Open Database and relaxing it with the learned potential PET-OMat"}, "ground_state": {"method": "r²SCAN", "program": "dft", "energy_above_hull_meV_per_atom": 72, "magnetic_order": "ferromagnetic"}, "notes_on_the_results": {"notes": ["At Ge and N, a coarser mesh of k-points may change the gradient by up to a quarter, or by 0.04 × 10²¹ V/m² where it is small.", "The remaining notes are on the crystal's structure and ground state.", "DFT often gives a metal weak moments that the real one lacks, so this one's may not be real."]}, "run_times": {"this_property": ["r²SCAN single point with electric field gradients, 2 runs (10 atoms, spin-polarised): 24 s (1,134 k-points) and 40 s (2,420 k-points) on 16 vCPUs (AMD EPYC)."]}}